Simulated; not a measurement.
{"formula": "CsPuSnSe3", "space_group": "P2_1/m", "property": "band gap", "method": {"name": "HSE06, without phonons or spin–orbit coupling", "program": "dft", "known_error": "We have no test on such magnets, and in our tests on four magnetic dioxides of actinides HSE06 missed the measured gap by 0.3 eV on average."}, "notes": ["HSE06 with spin–orbit coupling isn't set up here for magnets.", "Spin–orbit coupling, which is left out, splits a partly filled f shell, and may change this gap markedly.", "The remaining notes are on the crystal's structure and ground state.", "A partly filled 5f shell has several states in r²SCAN, and a calculation can end in one that is up to 0.1 eV per atom above the lowest, with another gap and another ranking of the magnetic orders.", "r²SCAN puts the filled 5f levels of plutonium too high and the empty ones too low, so the real gap may be much wider than r²SCAN's.", "The ground state's two gaps alone don't show whether spin–orbit coupling has inverted the bands.", "r²SCAN+rVV10 can choose the wrong magnetic order, or give one to a crystal that really has none."], "caution": "The crystal's structure or ground state is in some doubt; see the notes after the results.", "values": {"band_gap_eV": 1.44, "gap_type": "direct", "valence_top_at": "Γ", "conduction_bottom_at": "Γ", "least_direct_gap_eV": 1.44, "band_gap_with_spin_orbit_eV": null}, "structure": {"cell": {"a": 9.158, "b": 4.259, "c": 11.56, "beta": 109.69}, "sites": [["Cs", "2e", 0.2281, 0.25, 0.2674], ["Pu", "2e", 0.6381, 0.25, 0.1535], ["Sn", "2e", 0.1377, 0.25, 0.5603], ["Se", "2e", 0.1228, 0.25, 0.7839], ["Se", "2e", 0.5906, 0.25, 0.8944], ["Se", "2e", 0.6594, 0.25, 0.4151]], "relaxed_in": "r²SCAN+rVV10", "starting_structure": "a calculated one from the Alexandria database"}, "ground_state": {"method": "r²SCAN+rVV10", "program": "dft", "energy_above_hull_meV_per_atom": 19, "band_gap_eV": 0.54, "band_gap_with_spin_orbit_eV": 0.44, "magnetic_order": "ferromagnetic", "kind_of_order_is_decided_in_this_method": false}, "notes_on_the_results": {"notes": ["Both edges belong to the majority spin.", "The remaining notes are on the crystal's structure and ground state.", "The ground state's moments on plutonium are the spins alone, without the orbital moments that spin–orbit coupling brings. The real moments on plutonium, and their order, may be quite different, or they may vanish.", "The magnetic order is undecided, since the lowest states are too close to rank with confidence."]}, "run_times": {"this_property": ["HSE06 single point with band energies, 2 runs (12 atoms, 18 k-points, bands at 10 k-points, spin-polarised): 10 to 18 min each on 16 vCPUs.", "PBEsol+U single point, 2 runs (12 atoms, 8 k-points, spin-polarised): 23 to 54 s each on 4 vCPUs (Intel Xeon).", "PBEsol+U search for the lowest filling of the orbitals (12 atoms, 8 k-points, spin-polarised, light settings): 5.1 min on 4 vCPUs (Intel Xeon).", "Together these used 8.0 vCPU-hours."]}}